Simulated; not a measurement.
{"material": "amorphous SiO₂/largely crystalline HfO₂ with an oxide layer of 50% Ga and 50% In, at 10.9×10¹⁴ cations/cm²", "family": "thinner and thicker dipole layers between amorphous silica and largely crystalline hafnia", "design": {"dopant": "In", "codopant": "Ga", "share": 50, "cations": 12}, "added_cations_1e14_per_cm2": {"Ga": 5.44, "In": 5.44}, "method": "Learned potentials made this structure. NEP89 quenched the two films, and PET-MAD relaxed them, and then, with every mass set to 25 u, melted the middle of the stack at 5000 K, held it at 3200 K for 4.5 ps, cooled it to 1400 K in 9 ps and then to 100 K, and relaxed it. r²SCAN at 500 eV (PAW, Γ point, dipole correction) then relaxed it for up to 12 steps, towards 0.12 eV/Å. Atoms tagged 0 stayed where the potentials put them, and those tagged 2 moved as one body. The undoped stacks' and crystalline oxides' values were calculated beforehand in the DFT code, with the same PAW files. A threshold shift is the vacuum step of a blank, which is the same stack with a layer of HfO₂, less this stack's. The blank's layer has as many cations as this one. What HSE06 adds to the blank is taken from a blank with eight. No cell was tested for whether bonds still join the silica to the hafnia.", "check_against_measurements": "At this dose the method failed its check. With La, Al and Y, mean shifts from the blank were 0.37 V off, where predicting no shift gives 0.29, though the three came out in the measured order. From the stack with no layer, which wasn't the check's zero, they were 0.20 V off. The measured values were interpolated or scaled from other doses, and the other elements and quantities are unchecked at this one. No measured shift was compared for Ga. No measured shift was compared for In.", "limits": "There is no silicon channel, gate metal or fixed charge, and the layer was put at the interface by hand. The potentials have no explicit long-range electrostatics. PET-MAD's energies favour large dipoles more than r²SCAN's do, so it probably exaggerates differences between layers. The slab's free faces can set its gap. The melt's height is fixed by an assumed volume for each oxide, which the added thickness mostly repeats.", "note": "This is one small glass. Its step scatters from glass to glass by 0.6 to 1.2 V, depending on the layer, so only the mean of many is a prediction. A state's shares are as the DFT code divides it among the atoms, and another division would give other shares.", "zero_of_the_shifts": "The blank only adds HfO₂ to HfO₂, which should shift nothing, yet its vacuum step lies 0.41 ± 0.05 V from that of the stack with no layer, for an unknown cause. So the zero of these shifts is unsure by about that much, and those from the blank were mostly more negative than the measured ones. This layer's mean shift is negative from the blank and positive from the stack with no layer, so the calculation doesn't show which way it moves a threshold.", "threshold_shift_of_all_cells_V": {"mean": -0.045, "standard_error": 0.074, "cells": 126, "mean_from_the_stack_with_no_layer": 0.359}, "r2SCAN": {"vacuum_step_hafnia_less_silica_eV": -0.939, "slab_gap_eV": 2.586, "highest_filled_state_shares": {"Si": 0.0, "O": 0.95, "Hf": 0.05, "In": 0.0, "Ga": 0.0}, "lowest_empty_state_shares": {"Si": 0.04, "O": 0.55, "Hf": 0.02, "In": 0.34, "Ga": 0.06}, "threshold_shift_V": 0.234, "largest_force_left_eV_per_angstrom": 0.081, "dopants": {"Ga": {"effective_coordination_number": 4.14, "oxygen_bond_angstrom": 1.879, "share_of_its_oxygens_on_Si": 0.33, "share_of_its_oxygens_on_Hf": 0.48}, "In": {"effective_coordination_number": 4.98, "oxygen_bond_angstrom": 2.151, "share_of_its_oxygens_on_Si": 0.35, "share_of_its_oxygens_on_Hf": 0.52}}, "Si_O_Si_bridges": 42, "oxygens_on_one_Si": 12, "O_O_bonds": 0}, "structure_from_the_learned_potentials": {"cell_angstrom": [10.5, 10.5, 30.0], "elements": "Si Si O O Si O Si O O O O O Si O O O Si O O O O Si O O Si O O O O O Si O O O O O O Si O O Si O O O Si O O O O O O Si O Si O O O Si O Si Si O Si Si Si Si Si O Si O Si O O O O Hf O Hf O O Hf O O Hf Hf Hf O Hf Hf O Hf O O O O O O O O Hf Hf O O O Hf Hf O Hf O O O O O Hf O O Hf Hf O O O Hf O O O O O Hf O O O Hf Hf O O O O Hf Hf Hf O O O O In O O O O In O Ga O O O Ga In O O Ga O Ga O Ga In Ga O O In O O O O In", "tags": "111011001010100101001111001110011000111011100111001000000111101000000110222122221111121121111222212122212212221121122211112111211122212211212121111111111111111111111111111111", "positions_angstrom": [[1.712, 5.92, 12.333], [9.93, 4.132, 11.375], [9.588, 8.213, 9.786], [8.092, 8.083, 7.838], [0.034, 2.14, 8.992], [6.702, 7.967, 13.651], [3.524, 4.917, 7.864], [3.116, 3.634, 6.919], [1.408, 9.402, 9.586], [4.098, 6.416, 5.372], [4.135, 3.132, 11.419], [0.769, 2.7, 5.943], [10.374, 9.656, 10.03], [2.774, 8.664, 6.342], [2.64, 6.227, 7.505], [7.446, 1.341, 9.975], [5.498, 5.743, 6.004], [10.353, 2.884, 10.433], [1.29, 6.825, 5.416], [4.812, 10.078, 5.936], [3.557, 8.866, 10.876], [4.18, 4.635, 10.817], [0.554, 5.299, 11.329], [10.308, 10.076, 11.627], [6.309, 0.128, 6.13], [5.06, 5.32, 7.511], [2.401, 9.982, 13.031], [3.939, 7.797, 13.333], [3.378, 4.624, 9.42], [6.863, 2.955, 7.573], [2.055, 2.389, 6.899], [5.105, 2.059, 9.218], [1.591, 7.592, 12.227], [10.346, 6.828, 7.757], [1.585, 2.335, 8.457], [8.13, 5.674, 8.851], [9.079, 7.688, 12.698], [7.034, 0.573, 11.401], [5.431, 0.851, 11.567], [6.619, 6.899, 5.948], [5.09, 3.611, 14.87], [10.059, 0.578, 9.188], [7.189, 6.982, 11.089], [3.594, 10.123, 8.371], [2.75, 7.057, 6.111], [8.377, 4.616, 11.177], [5.764, 4.982, 10.468], [7.338, 9.491, 11.487], [6.418, 1.572, 5.371], [9.166, 7.465, 5.516], [9.859, 3.492, 12.878], [3.431, 10.082, 6.765], [10.021, 4.987, 6.006], [7.791, 7.989, 6.231], [2.642, 0.963, 6.401], [6.151, 4.342, 5.397], [6.517, 0.387, 7.715], [2.965, 8.608, 12.391], [1.357, 5.454, 13.852], [2.906, 9.926, 9.821], [4.415, 1.741, 10.653], [9.66, 3.036, 7.926], [7.295, 5.557, 10.37], [9.029, 7.041, 8.677], [10.364, 6.546, 6.146], [6.956, 3.012, 5.94], [6.589, 1.735, 8.601], [8.534, 3.008, 5.544], [9.867, 3.431, 6.351], [4.838, 4.784, 15.914], [7.556, 8.054, 12.289], [7.341, 9.453, 5.678], [6.088, 7.357, 24.623], [8.48, 9.106, 22.616], [3.28, 0.356, 24.57], [8.229, 5.639, 17.254], [5.758, 2.106, 22.812], [9.897, 0.353, 23.101], [6.087, 0.357, 24.623], [3.23, 9.107, 22.614], [0.581, 6.609, 15.796], [3.221, 5.511, 11.815], [0.765, 8.284, 14.796], [3.756, 2.143, 20.148], [0.431, 3.688, 19.104], [7.231, 9.106, 24.2], [9.984, 9.029, 19.156], [8.288, 2.002, 20.599], [4.646, 7.356, 23.096], [7.042, 5.76, 19.02], [3.474, 9.076, 20.391], [7.301, 0.379, 20.34], [2.023, 7.593, 20.303], [5.758, 5.606, 22.811], [3.23, 2.107, 22.614], [0.838, 0.353, 24.626], [3.23, 5.61, 22.614], [7.188, 3.628, 20.625], [8.528, 3.857, 24.575], [8.262, 5.284, 20.536], [1.983, 5.603, 24.201], [6.087, 3.857, 24.625], [0.508, 9.105, 22.813], [9.55, 5.294, 18.929], [7.232, 5.606, 24.201], [1.983, 2.104, 24.201], [1.815, 2.257, 19.572], [7.232, 2.105, 24.202], [0.838, 3.854, 24.629], [3.278, 3.856, 24.569], [6.914, 7.012, 16.787], [4.54, 7.349, 20.944], [8.479, 2.107, 22.617], [5.867, 7.352, 18.417], [1.588, 5.264, 19.464], [3.279, 7.357, 24.572], [9.895, 7.354, 23.101], [4.646, 3.857, 23.097], [4.282, 0.378, 20.968], [9.808, 3.797, 20.948], [2.077, 5.278, 16.304], [3.308, 5.809, 20.375], [0.507, 5.604, 22.814], [7.452, 0.919, 16.957], [2.339, 10.03, 18.999], [9.512, 7.186, 20.882], [0.507, 2.104, 22.816], [9.23, 2.022, 16.862], [4.126, 3.967, 20.887], [4.436, 8.842, 18.593], [0.839, 7.354, 24.626], [1.984, 9.103, 24.2], [9.895, 3.854, 23.102], [7.766, 1.23, 12.709], [8.528, 7.356, 24.576], [8.529, 0.355, 24.574], [4.945, 2.249, 18.618], [8.458, 9.226, 20.496], [4.647, 0.358, 23.098], [0.349, 7.191, 19.128], [5.758, 9.107, 22.81], [7.01, 8.264, 19.695], [8.479, 5.608, 22.616], [5.667, 2.294, 15.664], [9.944, 1.384, 13.137], [3.644, 2.95, 14.352], [1.686, 7.638, 17.414], [9.265, 5.402, 15.369], [4.202, 6.021, 18.523], [7.005, 0.834, 14.803], [9.501, 2.063, 18.936], [5.155, 8.313, 14.574], [5.241, 10.222, 14.623], [6.224, 4.012, 13.771], [0.288, 3.39, 17.053], [3.026, 8.957, 17.343], [8.22, 4.143, 14.13], [10.456, 0.427, 17.011], [3.042, 0.907, 10.501], [3.73, 5.978, 16.708], [9.804, 6.993, 17.265], [10.438, 8.786, 13.1], [9.83, 10.19, 14.27], [6.283, 2.337, 17.44], [3.353, 0.769, 14.379], [0.731, 10.131, 15.546], [2.54, 10.207, 16.037], [8.724, 2.22, 14.895], [0.509, 0.383, 19.142], [1.222, 1.686, 14.46], [7.715, 3.599, 17.203], [4.302, 7.723, 16.201], [9.837, 0.428, 21.005], [1.676, 3.619, 15.082]]}, "structure_after_r2SCAN": {"cell_angstrom": [10.5, 10.5, 30.0], "elements": "Si Si O O Si O Si O O O O O Si O O O Si O O O O Si O O Si O O O O O Si O O O O O O Si O O Si O O O Si O O O O O O Si O Si O O O Si O Si Si O Si Si Si Si Si O Si O Si O O O O Hf O Hf O O Hf O O Hf Hf Hf O Hf Hf O Hf O O O O O O O O Hf Hf O O O Hf Hf O Hf O O O O O Hf O O Hf Hf O O O Hf O O O O O Hf O O O Hf Hf O O O O Hf Hf Hf O O O O In O O O O In O Ga O O O Ga In O O Ga O Ga O Ga In Ga O O In O O O O In", "tags": "111011001010100101001111001110011000111011100111001000000111101000000110222122221111121121111222212122212212221121122211112111211122212211212121111111111111111111111111111111", "positions_angstrom": [[1.84, 5.865, 12.18], [10.056, 4.098, 11.294], [9.611, 8.203, 9.755], [8.092, 8.083, 7.838], [0.036, 2.097, 8.946], [6.958, 8.043, 13.57], [3.524, 4.917, 7.864], [3.116, 3.634, 6.919], [1.445, 9.353, 9.524], [4.098, 6.416, 5.372], [4.184, 3.067, 11.396], [0.769, 2.7, 5.943], [10.414, 9.632, 9.946], [2.774, 8.664, 6.342], [2.64, 6.227, 7.505], [7.494, 1.374, 9.929], [5.498, 5.743, 6.004], [10.38, 2.785, 10.402], [1.29, 6.825, 5.416], [4.812, 10.078, 5.936], [3.66, 8.793, 10.743], [4.281, 4.556, 10.772], [0.704, 5.237, 11.158], [10.422, 10.074, 11.529], [6.309, 0.128, 6.13], [5.06, 5.32, 7.511], [2.559, 9.876, 12.914], [4.169, 7.717, 13.134], [3.429, 4.568, 9.405], [6.863, 2.955, 7.573], [2.055, 2.389, 6.899], [5.101, 2.023, 9.2], [1.74, 7.523, 12.078], [10.346, 6.828, 7.757], [1.585, 2.335, 8.457], [8.13, 5.674, 8.851], [9.246, 7.658, 12.486], [7.124, 0.539, 11.322], [5.513, 0.793, 11.52], [6.619, 6.899, 5.948], [5.391, 3.545, 14.656], [10.078, 0.527, 9.079], [7.22, 6.926, 11.066], [3.594, 10.123, 8.371], [2.75, 7.057, 6.111], [8.508, 4.606, 11.14], [5.862, 4.869, 10.428], [7.443, 9.455, 11.311], [6.418, 1.572, 5.371], [9.166, 7.465, 5.516], [10.078, 3.466, 12.781], [3.431, 10.082, 6.765], [10.021, 4.987, 6.006], [7.791, 7.989, 6.231], [2.642, 0.963, 6.401], [6.151, 4.342, 5.397], [6.517, 0.387, 7.715], [3.117, 8.51, 12.267], [1.506, 5.39, 13.69], [2.93, 9.886, 9.804], [4.456, 1.673, 10.643], [9.66, 3.036, 7.926], [7.363, 5.499, 10.364], [9.029, 7.041, 8.677], [10.364, 6.546, 6.146], [6.956, 3.012, 5.94], [6.589, 1.735, 8.601], [8.534, 3.008, 5.544], [9.867, 3.431, 6.351], [5.221, 4.756, 15.67], [7.715, 8.051, 12.155], [7.341, 9.453, 5.678], [6.692, 7.226, 24.332], [9.084, 8.975, 22.325], [3.885, 0.225, 24.28], [8.609, 5.581, 17.052], [6.363, 1.976, 22.521], [10.501, 0.222, 22.81], [6.692, 0.226, 24.332], [3.835, 8.977, 22.323], [0.921, 6.516, 15.581], [3.368, 5.476, 11.752], [0.995, 8.205, 14.589], [4.208, 2.011, 19.924], [0.905, 3.578, 18.817], [7.836, 8.975, 23.91], [10.516, 8.908, 18.89], [8.8, 1.874, 20.338], [5.25, 7.226, 22.806], [7.476, 5.592, 18.833], [3.971, 8.956, 20.12], [7.841, 0.234, 20.092], [2.536, 7.459, 20.06], [6.363, 5.475, 22.52], [3.834, 1.977, 22.323], [1.443, 0.222, 24.336], [3.834, 5.479, 22.323], [7.721, 3.501, 20.408], [9.133, 3.727, 24.284], [8.781, 5.157, 20.282], [2.588, 5.473, 23.91], [6.692, 3.727, 24.334], [1.113, 8.974, 22.522], [10.01, 5.15, 18.643], [7.837, 5.475, 23.911], [2.588, 1.973, 23.91], [2.281, 2.146, 19.292], [7.837, 1.975, 23.911], [1.442, 3.724, 24.338], [3.883, 3.726, 24.279], [7.266, 6.957, 16.656], [5.089, 7.213, 20.61], [9.084, 1.977, 22.326], [6.304, 7.221, 18.338], [2.068, 5.135, 19.198], [3.884, 7.226, 24.282], [10.5, 7.223, 22.811], [5.251, 3.727, 22.806], [4.812, 0.246, 20.685], [10.356, 3.676, 20.667], [2.446, 5.213, 16.067], [3.788, 5.667, 20.115], [1.112, 5.474, 22.524], [7.807, 0.831, 16.75], [2.834, 9.926, 18.747], [10.087, 7.05, 20.616], [1.112, 1.974, 22.526], [9.603, 1.907, 16.614], [4.638, 3.836, 20.608], [4.918, 8.74, 18.318], [1.444, 7.223, 24.335], [2.589, 8.972, 23.91], [10.5, 3.723, 22.811], [7.932, 1.14, 12.597], [9.133, 7.226, 24.285], [9.133, 0.224, 24.283], [5.344, 2.148, 18.369], [9.012, 9.101, 20.234], [5.252, 0.227, 22.808], [0.849, 7.059, 18.881], [6.362, 8.976, 22.52], [7.564, 8.067, 19.557], [9.084, 5.478, 22.326], [6.041, 2.262, 15.446], [10.172, 1.337, 12.974], [3.925, 2.88, 14.226], [2.094, 7.546, 17.176], [9.565, 5.333, 15.176], [4.628, 5.895, 18.266], [7.281, 0.691, 14.654], [9.946, 1.994, 18.656], [5.353, 8.306, 14.374], [5.447, 10.197, 14.442], [6.475, 3.935, 13.501], [0.701, 3.257, 16.743], [3.443, 8.876, 17.096], [8.436, 4.066, 14.018], [10.811, 0.311, 16.801], [3.071, 0.851, 10.523], [4.097, 5.921, 16.474], [10.182, 6.915, 17.063], [10.581, 8.742, 12.972], [10.04, 10.14, 14.146], [6.68, 2.297, 17.21], [3.588, 0.718, 14.172], [1.034, 10.01, 15.327], [2.837, 10.122, 15.823], [9.001, 2.146, 14.695], [1.001, 0.283, 18.849], [1.495, 1.617, 14.205], [8.12, 3.52, 16.972], [4.55, 7.667, 15.936], [10.4, 0.328, 20.714], [1.948, 3.535, 14.897]]}, "run_times": ["melt and quench of 2 cells with the learned potential PET-MAD, 64 runs (174 atoms): 2,272 to 5,808 s each on 4 vCPUs (AMD EPYC, Intel Xeon).", "r²SCAN relaxation, 127 runs (174 atoms): 98 to 1,355 s each on 16 vCPUs (AMD EPYC, Intel Xeon).", "HSE06 single point, 4 runs (174 atoms): 565 to 763 s each on 16 vCPUs (AMD EPYC)."]}